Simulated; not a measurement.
{"formula": "Hf2Ni2Sn", "space_group": "P4/mbm", "property": "plasma frequency and Fermi velocity", "method": {"name": "r²SCAN", "program": "The DFT code and BoltzTraP2 26.3.1", "known_error": "In our tests on 28 metals, its plasma frequencies missed the measured ones by 13% in the median and were mostly too high, most of all in the magnets Fe and FeSn, at 1.7 and 2.6 times the measured."}, "notes": ["BoltzTraP2 interpolated the bands from 138 irreducible k-points. The sums over the Fermi surface are at 300 K, without spin–orbit coupling. The plasma frequency is Drude's, unscreened. All electrons are taken to have one mean free path λ, which isn't calculated. Correlations that make electrons heavier are left out.", "The remaining notes are on the crystal's structure and ground state.", "A real form can lie above another if it is made at high pressure or temperature. DFT can also misrank two forms, as r²SCAN puts rutile above anatase, and hcp Co above bcc."], "structure": {"cell": {"a": 7.024, "c": 3.378}, "sites": [["Hf", "4g", 0.1658, 0.6658, 0], ["Ni", "4h", 0.374, 0.874, 0.5], ["Sn", "2b", 0, 0, 0.5]], "relaxed_in": "r²SCAN", "starting_structure": "a calculated one from the Materials Project"}, "values": {"plasma_frequency_eV": 3.88, "rms_fermi_velocity_1e5_m_per_s": 5.12, "resistivity_times_mean_free_path_1e-16_ohm_m2": 17.1, "lowest_plasma_frequency_eV": 2.44, "highest_plasma_frequency_eV": 5.77, "resistivity_times_mean_free_path_along_best_axis_1e-16_ohm_m2": 8.05, "resistivity_times_mean_free_path_along_worst_axis_1e-16_ohm_m2": 39.2}, "ground_state": {"method": "r²SCAN", "program": "dft", "energy_above_hull_meV_per_atom": 41, "magnetic_order": "none"}, "notes_on_the_results": {"notes": ["The plasma frequency is 2.44 eV in the ab plane and 5.77 along c, with a root mean square of 3.88. On their own k-mesh, these sums have 0.37 states per eV and atom at the Fermi level.", "The resistivity times λ is 39.2 × 10⁻¹⁶ Ω m² in the ab plane and 8.05 along c, with a harmonic mean of 17.1.", "The remaining notes are on the crystal's structure and ground state.", "Another structure of this formula, one from the Materials Project in space group P4_2/mnm, lies 11 meV per atom below the crystal."]}, "run_times": {"this_property": ["r²SCAN single point with band energies (10 atoms, 252 k-points, bands at 60 k-points): 23 s on 4 vCPUs (AMD EPYC).", "r²SCAN single point with band energies, 2 runs (10 atoms, 252 k-points): 12 s (bands at 138 k-points) and 19 s (bands at 320 k-points) on 16 vCPUs (AMD EPYC).", "BoltzTraP2, band interpolation and Boltzmann transport, 2 runs (10 atoms, 7 bands): 3 s (60 irreducible k-points) and 4 s (138 irreducible k-points) on 4 vCPUs (AMD EPYC).", "Together these used 10 vCPU-minutes."]}}